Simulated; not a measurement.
{"title": "SiH₂Cl₂(g) + NH₂* → NH(SiH₂Cl)* + HCl(g), at a surface Al atom on otherwise H-covered AlN(0001)", "sort": "exchange with a surface group", "process": "epitaxy on AlN from the vapour, or its doping, pretreatment or contamination", "equation": "SiH₂Cl₂(g) + NH₂* → NH(SiH₂Cl)* + HCl(g)", "surface": "H-covered AlN(0001): the face that ends in Al. Three top atoms in four bear H, except at the reacting site. The site is two neighbouring top atoms (Al and Al), of which the first bears NH₂ and the second H. The step takes place at the first of those two atoms. In the equation, * marks a group on the surface.", "molecules": ["dichlorosilane"], "series": [{"series": "exchange with a surface group, as the reaction changes (crystal: AlN; face: (0001); cover of the other sites: H; other atom's group: H; at a surface Al atom, with one top atom in four uncovered)", "what_changes": "the reaction", "here": "SiH₂Cl₂(g) + NH₂* → NH(SiH₂Cl)* + HCl(g)"}, {"series": "exchange with a surface group, as the crystal changes (reaction: SiH₂Cl₂(g) + NH₂* → NH(SiH₂Cl)* + HCl(g); face: (0001); cover of the other sites: H; other atom's group: H)", "what_changes": "the crystal", "here": "AlN, at a surface Al atom, with one top atom in four uncovered"}], "method": {"slab": "The slab has 8 atomic layers, and was built at the bulk's r²SCAN+rVV10 lattice constants. Its lowest two layers are held, as is the underside's ending of H on three dangling bonds in four and BF₃ on the fourth. The top's reconstruction and cover were chosen, and weren't tested against others. For this record DFT relaxed all but the 45 held atoms of the slab's 128 (Al₄₈B₃N₄₉H₁₉F₉), in a periodic cell of 10.75 by 10.75 Å at 120° (1.00 nm²) that is 27.5 Å high. Any DFT that went into making the slab beforehand, as for its lattice constants, was done in our DFT code, another plane-wave PAW code.", "dft": "Plane-wave PAW DFT in VASP 6.6.1, with a cutoff of 500 eV, a 2×2 mesh of k-points shifted from Γ by 0.5 and 0.5 of a step, Gaussian smearing of 0.02 eV and a dipole correction. Each gas is one molecule in a box, at the same cutoff. The PAW datasets are VASP's Al, B_GW, Cl_h, F_GW_new, H_GW, N_GW_new and Si, whose projectors are applied in real space on slabs. Structures were converged on r²SCAN+rVV10's own forces, to 0.03 eV/Å unless a doubt says otherwise, by our optimiser, in which a learned potential only chooses the next point. Each energy is then a single point from a fresh start, with its total moment held at a whole number. Where a closed shell on a slab had orbitals that polarise easily, or a narrow gap, a start with opposed moments was tried too, and a triplet if that won, if the gap was narrow or, in r²SCAN+rVV10, if one atom had filled and empty levels close together. A molecule with a small gap was tried at other total moments. Other methods began from r²SCAN+rVV10's moments, and on a slab kept an open shell's total. The lowest state is given, and that search can miss a lower one. The values in HSE06-D3(BJ), rev-vdW-DF2 and RPBE are such single points on r²SCAN+rVV10's structures, and not those methods' own minima or saddles. RPBE has no dispersion term, so can put a state that dispersion binds, as it does a large adsorbed molecule, far too high. Short launches in RPBE start each run, seed its spins, and print the charges of r²SCAN+rVV10's orbitals, which they then hold still. Their energies and forces, of which VASP can warn, aren't used.", "search": "Paths were searched with the potential PET-MAD (PET-MAD-S 1.6, learned from r²SCAN without spin), with D3(BJ) added. From 4 choices of reacting atoms it relaxed 240 poses with the bonds half made, tried to climb from 48 of them to saddles, and drove the bonds from 78 other starts, and found 0 paths. The choices were of these sorts: the two bonds swap partners; the molecule's Si atom gives one of its own H atoms to the leaving group, and takes the surface's. A path, or another reaction altogether, may exist.", "zero_point_terms": "They are harmonic, from the vibrations of 10 atoms at and around the reacting bonds, with all the others held. Each is for r²SCAN+rVV10's own states, and needn't suit a method whose value is between others. DFT's are from central differences of 0.03 Å, which soften the turning of an X–H, so that a free H₂'s or HF's reads up to about 200i cm⁻¹. "}, "known_errors": ["This sort of step hasn't been checked against measurements. Where 17 of our saddles' energies from the gas were set against experiments, mostly for small molecules on silicon and metals, r²SCAN+rVV10 was off by 0.38 eV on average (70% of their mean size), and too low in 16. On the same structures the error was 0.30 eV (55%) in rev-vdW-DF2, 0.28 eV (51%) in RPBE. These checks, and any counts of repeated searches, are from calculations in our DFT code, another code. On our DFT code's structures for 81 cases, VASP's barriers and energies differed from that code's by a mean 0.016 eV in r²SCAN+rVV10 (1.4% of their mean size), by 0.009 eV or less in HSE06-D3(BJ) and RPBE (under 1%), and by 0.031 eV in rev-vdW-DF2 (3%). In the 38 quickest of 64 cases that were repeated whole, r²SCAN+rVV10's values differed by a median 0.013 eV (1%). But three of those searches ended with another path or site, and had values up to fourfold, or 1.5 eV, apart.", "In 94 random steps of this kind, a second search with two to four times the tries found a path more than 0.1 eV lower, or one with no barrier, in 6, where barriers averaged 1.0 eV. Six slower ones hadn't ended, and neither search can find a mechanism that wasn't among its routes.", "In our DFT code, a finer k-mesh moved barriers and reaction energies by under 0.01 eV on average (under 1%), and by 0.17 eV at most.", "Energies are electronic ones, extrapolated to no smearing, with no zero-point, thermal or entropy terms and no spin–orbit coupling. They hold for this slab and coverage, and the slab's size wasn't varied for this case."], "doubts": ["Some of these results are doubtful; see the notes after them."], "reacting_bonds": {"where_the_product's_search_began": "the molecule's Si atom gives one of its own H atoms to the leaving group, and takes the surface's", "bonds_to_form": ["Si129–N126", "Si129–H128", "H132–Cl130"], "bonds_to_break": ["Si129–Cl130", "Si129–H132", "N126–H128"]}, "outcome": "No path for this step was found, so the barrier is unknown. One search ended thus: “The search with the potential found no path.” The product is the lowest that a separate search with the potential found, relaxed by DFT.", "values": [{"quantity": "barrier", "definition": "No path was found.", "eV": null}, {"quantity": "reaction energy", "definition": "The energy of the products apart less that of the reactants apart. It's negative where the step releases energy.", "eV": {"r²SCAN+rVV10": -0.11, "HSE06-D3(BJ)": -0.25, "rev-vdW-DF2": -0.06, "RPBE": 0.54}, "agreement": "The slab's 3 methods with dispersion agree on the sign, and span 0.19 eV, or 173% of r²SCAN+rVV10's value. RPBE, without dispersion, has the opposite sign to r²SCAN+rVV10.", "zero_point_term_to_add_eV": {"r²SCAN+rVV10": -0.14}}], "notes": ["HSE06-D3(BJ)'s exact exchange is on VASP's coarser grid (PRECFOCK = Fast). "], "states": {"about": "All of these are r²SCAN+rVV10's, unless a key names another method. An atom's number is its place in the cell, and a bonded neighbour is any atom within about 1.3 times the sum of the covalent radii, which at a saddle can be a mere contact. Stiff vibrations are the harmonic ones above 1300 cm⁻¹, of the atoms around the reacting bonds alone. A slab's gap and edges are those of the whole thin slab at its k-points, surface states and underside included, so they aren't the material's own. Those points omit Γ, so they can overstate even the slab's gap, and serve only to compare states. Where a molecule has no bound empty level, its LUMO is a state of its box. The dipole is the whole cell's, and is positive where its positive end is on top. Bader's charges are from VASP's smooth valence density, in basins that critic2 found, and in tests lay up to 0.23 e from those of our DFT code (about 6% of Si's, and 10% of H's). ", "in_order": [{"state": "the surface before the step", "is": "a minimum", "lengths_Å": {"N126–H128": 1.02}, "stiff_vibrations_per_cm": [1540, 3362, 3461], "bonded_neighbours_Å": {"N126": "H128 1.02, H127 1.02, Al6 2.00, Al10 2.02", "H128": "N126 1.02"}, "bader_charges_e": {"N126": -1.73, "H128": 0.47}, "gap_eV": {"r²SCAN+rVV10": 4.2, "HSE06-D3(BJ)": 5.01}, "band_edges_from_the_vacuum_eV": {"r²SCAN+rVV10": {"highest_filled": -7.56, "lowest_empty": -3.35}, "HSE06-D3(BJ)": {"highest_filled": -8.07, "lowest_empty": -3.06}}, "dipole_e_Å": 0.06}, {"state": "the arriving gas", "is": "a molecule of SiH₂Cl₂", "lengths_Å": {"H132–Cl130": 2.87, "Si129–Cl130": 2.04, "Si129–H132": 1.47}, "stiff_vibrations_per_cm": [2264, 2277], "bonded_neighbours_Å": {"Si129": "H133 1.47, H132 1.47, Cl131 2.04, Cl130 2.04", "Cl130": "Si129 2.04", "H132": "Si129 1.47"}, "bader_charges_e": {"Si129": 2.76, "Cl130": -0.76, "H132": -0.62}, "homo_lumo_gap_eV": {"r²SCAN+rVV10": 7.41, "HSE06-D3(BJ)": 8.05}}, {"state": "the surface after the step", "is": "a minimum", "lengths_Å": {"Si129–N126": 1.67, "Si129–H128": 1.47, "N126–H128": 2.63}, "stiff_vibrations_per_cm": [2264, 2308, 3384], "bonded_neighbours_Å": {"N126": "H127 1.02, Si129 1.67, Al10 1.83", "H128": "Si129 1.47", "Si129": "H133 1.47, H128 1.47, N126 1.67, Cl131 2.24"}, "bader_charges_e": {"N126": -1.99, "H128": -0.62, "Si129": 2.77}, "gap_eV": {"r²SCAN+rVV10": 3.95, "HSE06-D3(BJ)": 4.81}, "band_edges_from_the_vacuum_eV": {"r²SCAN+rVV10": {"highest_filled": -7.04, "lowest_empty": -3.09}, "HSE06-D3(BJ)": {"highest_filled": -7.58, "lowest_empty": -2.77}}, "dipole_e_Å": 0.21, "other_bonds_since_the_reactants": "Al6–Cl131 formed, and Al6–N126 parted"}, {"state": "the leaving gas", "is": "a molecule of HCl", "lengths_Å": {"H132–Cl130": 1.28}, "stiff_vibrations_per_cm": [2976], "bonded_neighbours_Å": {"Cl130": "H132 1.28", "H132": "Cl130 1.28"}, "bader_charges_e": {"Cl130": -0.3, "H132": 0.3}, "homo_lumo_gap_eV": {"r²SCAN+rVV10": 7.8, "HSE06-D3(BJ)": 8.31}}]}, "structures": {"about": "Positions in Å of the reacting groups and the atoms that hold them, with the vacuum along +z. The slab is periodic in its plane, so two bonded atoms may be printed a cell apart. The minima and saddles are r²SCAN+rVV10's.", "the surface before the step": "Al6 3.55 3.30 16.07; Al10 3.56 6.04 16.07; N126 3.40 4.66 17.53; H127 4.27 4.66 18.07; H128 2.63 4.66 18.20", "the surface after the step": "Al6 3.58 3.12 16.01; Al10 3.58 6.21 16.13; N126 3.43 6.11 17.95; H127 2.60 6.65 18.23; H128 2.78 4.95 20.22; Si129 3.80 5.02 19.16; Cl131 3.62 2.96 18.31; H133 5.17 4.92 19.67"}, "notes_on_the_results": {"doubts": ["As relaxed, the surface differs from the surface as it was built and described: it has gained 1 Al–N bond."]}, "run_times": ["relaxations with the learned potential PET-MAD and D3(BJ) (128 atoms): 160 s on 8 vCPUs (AMD EPYC).", "search for the step's paths with the learned potential PET-MAD and D3(BJ), 2 runs (133 atoms): 9,331 to 25,130 s each on 16 vCPUs (AMD EPYC).", "search for the lowest product with the learned potential PET-MAD and D3(BJ) (133 atoms): 615 s on 16 vCPUs (AMD EPYC).", "r²SCAN+rVV10 relaxation in VASP, with the learned potential PET-MAD choosing the steps, 2 runs (128 to 131 atoms): 504 to 709 s each on 32 vCPUs (AMD EPYC, Intel Xeon).", "r²SCAN+rVV10 single point in VASP, after a rough start in RPBE, 2 runs (128 to 131 atoms): 428 to 489 s each on 32 vCPUs (AMD EPYC, Intel Xeon).", "r²SCAN+rVV10 relaxation of a molecule in VASP, with the learned potential PET-MAD choosing the steps, 2 runs (2 to 5 atoms): 63 to 102 s each on 8 vCPUs (AMD EPYC).", "r²SCAN+rVV10 single point of a molecule in VASP, after a rough start in RPBE, 2 runs (2 to 5 atoms): 102 to 133 s each on 8 vCPUs (AMD EPYC, Intel Xeon).", "rev-vdW-DF2 single point of a molecule in VASP, after a rough start in RPBE, 2 runs (2 to 5 atoms): 50 to 53 s each on 8 vCPUs (AMD EPYC).", "RPBE single point of a molecule in VASP, after a rough start in RPBE, 2 runs (2 to 5 atoms): 18 to 25 s each on 8 vCPUs (AMD EPYC, Intel Xeon).", "HSE06-D3(BJ) single point of a molecule in VASP, after a rough start in RPBE, 2 runs (2 to 5 atoms): 32 to 42 s each on 8 vCPUs (AMD EPYC).", "rev-vdW-DF2 single point in VASP, after a rough start in RPBE, 2 runs (128 to 131 atoms): 286 to 475 s each on 16 vCPUs (AMD EPYC).", "RPBE single point in VASP, after a rough start in RPBE, 2 runs (128 to 131 atoms): 268 to 284 s each on 16 vCPUs (Intel Xeon).", "HSE06-D3(BJ) single point in VASP, after a rough start in RPBE, 2 runs (128 to 131 atoms): 2,106 to 3,560 s each on 32 vCPUs (AMD EPYC).", "r²SCAN+rVV10 force constants by finite differences in VASP, 2 runs (128 to 131 atoms): 4,200 to 4,524 s each on 32 vCPUs (AMD EPYC, Intel Xeon).", "r²SCAN+rVV10 force constants by finite differences in VASP, 2 runs (2 to 5 atoms): 202 to 931 s each on 8 vCPUs (AMD EPYC, Intel Xeon)."]}